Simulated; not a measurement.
{"formula": "C8H3Cl2CuNO4", "space_group": "P2_1/c", "property": "electric field gradients and quadrupole couplings", "method": {"name": "r²SCAN+rVV10", "program": "dft", "known_error": "In our tests on 74 crystals, none a known magnet or with a U, 83 quadrupole couplings lay typically 10% from the measured ones, but small ones can be far off, and in four salts with nearly degenerate d orbitals Fe's Mössbauer splittings were mostly 1.6 to 3 times too large."}, "notes": ["The gradients are for atoms at rest. Vzz is the tensor's principal value of largest size. A coupling is the size of eQVzz/h, for the isotope's tabulated quadrupole moment Q (Stone, IAEA, INDC(NDS)-0833, 2021). A site's number counts its element's sites in the structure's order.", "The gradients are those of the magnetic state, whose order, uneven filling of the orbitals or slight distortion can give a site a gradient or an asymmetry that the structure's symmetry forbids. Where it makes a site's atoms differ, the largest is given. An NQR line leaves out the hyperfine field of that order, which would split it.", "Our tests had no ²H, and no ¹⁴N in a molecule. Where water or a CH₃, NH₃ or NH₄ group turns, a measured coupling is an average, and can be far smaller.", "The remaining notes are on the crystal's structure and ground state.", "Without a U, the gap in r²SCAN+rVV10 of a compound with moments on an open d shell can be several times too narrow.", "r²SCAN+rVV10 can choose the wrong magnetic order, or give one to a crystal that really has none."], "values": {"sites": {"Cu": {"Vzz_1e21_V_per_m2": -16.5, "asymmetry": 0.25, "Vzz_axis": "towards a neighbouring N", "isotope": "63Cu", "quadrupole_coupling_size_MHz": 87.9, "highest_NQR_line_MHz": 44.4}, "C1": {"Vzz_1e21_V_per_m2": -4.4, "asymmetry": 0.02}, "C2": {"Vzz_1e21_V_per_m2": 2.27, "asymmetry": 0.06}, "C3": {"Vzz_1e21_V_per_m2": 3.25, "asymmetry": 0.67}, "C4": {"Vzz_1e21_V_per_m2": 3.19, "asymmetry": 0.67}, "C5": {"Vzz_1e21_V_per_m2": 3.14, "asymmetry": 0.71}, "C6": {"Vzz_1e21_V_per_m2": 3.24, "asymmetry": 0.7}, "C7": {"Vzz_1e21_V_per_m2": 3.21, "asymmetry": 0.13}, "C8": {"Vzz_1e21_V_per_m2": 3.51, "asymmetry": 0.04}, "O1": {"Vzz_1e21_V_per_m2": -11.4, "asymmetry": 0.62, "isotope": "17O", "quadrupole_coupling_size_MHz": 7.07, "highest_NQR_line_MHz": 1.99}, "O2": {"Vzz_1e21_V_per_m2": -10.9, "asymmetry": 0.73, "isotope": "17O", "quadrupole_coupling_size_MHz": 6.74, "highest_NQR_line_MHz": 1.86}, "O3": {"Vzz_1e21_V_per_m2": -11.1, "asymmetry": 0.73, "isotope": "17O", "quadrupole_coupling_size_MHz": 6.84, "highest_NQR_line_MHz": 1.89}, "O4": {"Vzz_1e21_V_per_m2": -11.3, "asymmetry": 0.67, "isotope": "17O", "quadrupole_coupling_size_MHz": 6.99, "highest_NQR_line_MHz": 1.95}, "N": {"Vzz_1e21_V_per_m2": -5.69, "asymmetry": 0.02, "isotope": "14N", "quadrupole_coupling_size_MHz": 2.81, "highest_NQR_line_MHz": 2.12}, "H1": {"Vzz_1e21_V_per_m2": 2.73, "asymmetry": 0.05, "isotope": "2H", "quadrupole_coupling_size_MHz": 0.189, "highest_NQR_line_MHz": 0.144}, "H2": {"Vzz_1e21_V_per_m2": 2.7, "asymmetry": 0.05, "isotope": "2H", "quadrupole_coupling_size_MHz": 0.187, "highest_NQR_line_MHz": 0.142}, "H3": {"Vzz_1e21_V_per_m2": 2.79, "asymmetry": 0.03, "isotope": "2H", "quadrupole_coupling_size_MHz": 0.193, "highest_NQR_line_MHz": 0.146}, "Cl1": {"Vzz_1e21_V_per_m2": 37.6, "asymmetry": 0.11, "isotope": "35Cl", "quadrupole_coupling_size_MHz": 74.4, "highest_NQR_line_MHz": 37.3}, "Cl2": {"Vzz_1e21_V_per_m2": 37.1, "asymmetry": 0.1, "isotope": "35Cl", "quadrupole_coupling_size_MHz": 73.2, "highest_NQR_line_MHz": 36.7}}}, "structure": {"cell": {"a": 7.561, "b": 8.051, "c": 16.064, "beta": 95.75}, "sites": [["Cu", "4e", 0.0487, 0.1432, 0.4101], ["C", "4e", 0.0116, 0.0139, 0.1577], ["C", "4e", 0.0667, 0.1842, 0.1653], ["C", "4e", 0.2828, 0.6736, 0.044], ["C", "4e", 0.2998, 0.5757, 0.1251], ["C", "4e", 0.3823, 0.0715, 0.3764], ["C", "4e", 0.3996, 0.1722, 0.4564], ["C", "4e", 0.4341, 0.7252, 0.008], ["C", "4e", 0.467, 0.5279, 0.1619], ["O", "4e", 0.1253, 0.702, 0.0132], ["O", "4e", 0.1549, 0.5441, 0.1546], ["O", "4e", 0.2248, 0.0337, 0.3488], ["O", "4e", 0.255, 0.2002, 0.4873], ["N", "4e", 0.0325, 0.1228, 0.8492], ["H", "4e", 0.0494, 0.7644, 0.3336], ["H", "4e", 0.1378, 0.2172, 0.1118], ["H", "4e", 0.1537, 0.2015, 0.2229], ["Cl", "4e", 0.4166, 0.6541, 0.4196], ["Cl", "4e", 0.4881, 0.0822, 0.754]], "relaxed_in": "r²SCAN+rVV10", "starting_structure": "a measured one from the Crystallography Open Database"}, "ground_state": {"method": "r²SCAN+rVV10", "program": "dft", "energy_above_hull_meV_per_atom": 354, "magnetic_order": "antiferromagnetic"}, "notes_on_the_results": {"notes": ["By Löwdin's projections, Cu's d orbitals hold 9.23 electrons, and dxy + dx²−y² − (dxz + dyz)/2 − dz² is −0.59, with z along the axis of Vzz. These counts move charge from anions to cations, so they compare only between sites with like neighbours, and to about 0.03 electron. A positive imbalance makes Vzz more positive, but uneven p orbitals, which aren't counted, often outweigh it.", "The remaining notes are on the crystal's structure and ground state.", "Its volume ends 7% smaller than in the measured structure from which it began. The calculation leaves out thermal and zero-point expansion."]}, "run_times": {"this_property": ["r²SCAN+rVV10 single point with electric field gradients (152 atoms, 24 k-points, spin-polarised): 18 min on 16 vCPUs (AMD EPYC).", "r²SCAN+rVV10 single point (152 atoms, 24 k-points, spin-polarised): 22 min on 16 vCPUs (AMD EPYC).", "Together these used 11 vCPU-hours."]}}